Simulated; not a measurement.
{"formula": "Rb3KBi2O5", "space_group": "Cm", "property": "effective masses", "method": {"name": "r²SCAN without spin–orbit coupling or phonons, as the bare bands' conductivity masses, averaged over each edge's carriers at 300 K", "program": "The DFT code and BoltzTraP2 26.3.1", "known_error": "We have no test on bands as narrow as its holes', whose masses depend strongly on the functional, and whose real carriers often hop as small polarons, while in our tests the electrons' masses of 12 semiconductors were 8% off HSE06's."}, "notes": ["A carrier's mass is the harmonic mean over directions.", "The distance to the next band is the least at one k-point, among the states within 0.1 eV of the edge.", "A density-of-states mass gives the effective density of states at 300 K, and can lie under the conductivity mass where a band isn't parabolic.", "Spin–orbit coupling on its heavy atoms can change the masses markedly.", "Coordinates of k are in the reciprocal axes of the conventional cell.", "The remaining notes are on the crystal's structure and ground state.", "With spin–orbit coupling a gap in r²SCAN is usually too narrow, so it needn't be nearer the real one than the gap without."], "structure": {"cell": {"a": 9.91, "b": 6.732, "c": 7.926, "beta": 99.33}, "sites": [["Rb", "2a", 0, 0, 0], ["Rb", "2a", 0.0212, 0, 0.5229], ["Rb", "2a", 0.3348, 0, 0.3652], ["K", "2a", 0.6654, 0, 0.6385], ["Bi", "2a", 0.3627, 0, 0.8491], ["Bi", "2a", 0.6732, 0, 0.1926], ["O", "2a", 0.5772, 0, 0.934], ["O", "4b", 0.0713, 0.272, 0.2808], ["O", "4b", 0.3663, 0.228, 0.6836]], "relaxed_in": "r²SCAN", "starting_structure": "a calculated one from the Open Quantum Materials Database"}, "values": {"electron_mass_mₑ": 1.4, "electron_masses_by_direction_mₑ": {"at 18° from [101]": 0.97, "at 5° from [10−1]": 1.4, "along b": 2.5}, "electron_density_of_states_mass_mₑ": 3.3, "effective_density_of_conduction_states_at_300_K_per_cm3": 1.5e+20, "conduction_bottom_at": "zone-boundary point k = (0.5, 0.5, −0.5)", "distance_to_the_next_conduction_band_eV": 0.53, "hole_mass_mₑ": 9.9, "hole_masses_by_direction_mₑ": {"at 4° from a": 5.2, "along b": 14, "at 4° from the normal to the ab plane": 24}, "hole_density_of_states_mass_mₑ": 7.6, "effective_density_of_valence_states_at_300_K_per_cm3": 5.2e+20, "valence_top_at": "zone-boundary point k = (1, 0, 0)", "distance_to_the_next_valence_band_eV": 0.12}, "ground_state": {"method": "r²SCAN", "program": "dft", "energy_above_hull_meV_per_atom": 34, "magnetic_order": "none"}, "notes_on_the_results": {"notes": ["The remaining notes are on the crystal's structure and ground state.", "Without spin–orbit coupling, a wide gap in r²SCAN of an oxide of Bi is typically within about 10% of the measured edge of absorption."]}, "run_times": {"this_property": ["r²SCAN single point with band energies, 2 runs (11 atoms, 36 k-points): 11 s (bands at 1 k-point) and 29 s (bands at 59 k-points) on 4 vCPUs (Intel Xeon).", "r²SCAN single point with band energies, 4 runs (11 atoms, 36 k-points): from 17 s (bands at 263 k-points) to 38 s (bands at 320 k-points) on 16 vCPUs (Intel Xeon), summing to 1.9 min.", "BoltzTraP2, band interpolation and Boltzmann transport (11 atoms, 6 bands, 576 irreducible k-points): 7 s on 4 vCPUs (Intel Xeon).", "Together these used 34 vCPU-minutes."]}}